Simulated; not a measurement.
{"formula": "Mg4AgZn2", "space_group": "R-3m", "property": "optical response and colour of a metal", "method": {"name": "r²SCAN", "program": "dft", "known_error": "In our tests on 21 metals, its reflectance near 633 nm missed the measured one by 4 percentage points in the median, but by 19 to 28 in copper, TiN and AuAl₂, and in an earlier test by 38 in VN."}, "notes": ["The spectrum is that of independent particles, without local fields or spin–orbit coupling. The free electrons' damping isn't calculated, but taken as 0.1 eV. The transitions between bands are smeared by 0.1 eV, and their lifetimes, which would smooth peaks and dips, are left out.", "A reflectance is a flat surface's at normal incidence, and the colour is that of its mirror reflection in daylight. They and ε are means over polarisations. The film is free-standing and has that mean ε, and the sunlight is AM1.5G. The sphere is far smaller than the wavelength, and a value for a range is a mean over photon energy. The dip is the lowest clear local minimum from 390 to 750 nm, and its place is only rough.", "The lowest plasmon is taken as the first energy at which ε₁ rises through zero with an ε₂ under 2, or under 5 if that zero is sharp. The strongest peak of energy loss can lie far higher. Over 8 eV ε₁ often grazes zero, so the plasmon can be many eV wide, and another zero could have counted. Its energy hasn't been tested against measurement."], "structure": {"cell": {"a": 4.603, "c": 22.208}, "sites": [["Mg", "6c", 0, 0, 0.1281], ["Mg", "6c", 0, 0, 0.3792], ["Ag", "3a", 0, 0, 0], ["Zn", "6c", 0, 0, 0.2523]], "relaxed_in": "r²SCAN", "starting_structure": "a calculated one from the Alexandria database"}, "values": {"unscreened_plasma_energy_of_free_electrons_eV": 6.94, "least_unscreened_plasma_energy_over_polarisations_eV": 6.53, "polarisation_of_plasmon_and_onset": "none, as they are those of the mean ε", "lowest_plasmon_eV": 10.89, "interband_onset_eV": null, "reflectance_percent": {"450 nm": 76, "550 nm": 76, "633 nm": 71, "650 nm": 69}, "permittivity_at_633_nm": {"ε1": -16, "ε2": 29}, "dip_in_reflectance": {"wavelength_nm": 700, "reflectance_percent": 64}, "interband_ε2": {"0.5 eV": 95, "0.75 eV": 47, "1 eV": 19, "1.25 eV": 13, "1.5 eV": 21, "2 eV": 27, "3 eV": 8.3, "5 eV": 1.6}, "plasmonic_quality_−ε1/ε2_at_633_nm": 0.53, "colour_CIELAB": {"L*": 89, "a*": -3, "b*": -1, "C*": 3}, "sunlight_absorbed_by_an_opaque_piece_percent": 24, "daylight_through_a_10_nm_film_percent": 16, "width_of_hyperbolic_range_eV": 0.0, "absorption_of_a_small_sphere_in_water_um2_per_um3": {"400 to 700 nm": 11, "700 to 1350 nm": 4.3}, "mean_interband_ε2_from_800_to_2500_nm": 34}, "ground_state": {"method": "r²SCAN", "program": "dft", "energy_above_hull_meV_per_atom": 75, "magnetic_order": "none"}, "notes_on_the_results": {"notes": ["The free electrons' plasma energy is 6.94 eV (7.1 across c and 6.5 along c). With the transitions between bands, the lowest plasmon lies at 10.89 eV, where the mean ε₁ rises through zero and ε₂, with the free electrons' part, is 0.49.", "Up to 8 eV, the mean ε₂ of the transitions between bands has local peaks of 94 at 0.5 eV and 29 at 1.9 eV. It is already over 1 at 0.3 eV, the lowest energy that is looked at, so no onset is given. A clear window, in which it stays under 1 just above the plasmon, is looked for only where the plasmon lies under 5 eV.", "At 633 nm, depending on the polarisation, it reflects 68% across c and 76% along c, a contrast of 8 points.", "Between 0.5 and 5 eV, a small sphere of it in water absorbs with its most prominent peak at 1.48 eV, where its cross-section for each volume is 7.5 μm² per μm³ and ε is −8.8 + 16i for the polarisation that absorbs most. By 5 eV that cross-section has risen further, to 267. The sphere's plasmon needs ε₁ near −3.5 and a small ε₂."]}, "run_times": {"this_property": ["r²SCAN single point with independent-particle optics (7 atoms, 500 k-points, 83 bands, k·p interpolation between the k-points): 45 s on 4 vCPUs (AMD EPYC)."]}}